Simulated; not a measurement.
{"conductor": "NiSi2 (fluorite)", "space_group": "Fm-3m (225)", "shape": "a free-standing wire along [100]", "atoms_in_the_bare_cut's_repeat": "Ni8Si16", "nominal_diameter_nm_at_r²SCAN's_lattice": 0.86, "series": ["The wires of NiSi2 (fluorite) along [100]", "Conductors' bare wires of about 0.8 nm in diameter"], "about": "The ballistic conductance counts the channels that are open along the current, with the atoms at rest. It's the most that this perfect periodic structure could pass, with ideal contacts, and isn't a resistivity: a real line conducts far less once it's longer than a mean free path, and roughness can scatter its surface's states most.", "method": "Plane-wave PAW DFT in VASP, in r²SCAN, PBEsol and RPBE, at 450 eV, with the datasets Si and Ni, about 11 Å of vacuum and no dipole correction. The structure is r²SCAN's, and in PBEsol and RPBE it's scaled evenly to that method's own bulk volume, without being relaxed again. The self-consistent run, which gives the work function, has a Gaussian smearing of 0.06 eV, and k-points that span 60 Å or more. In its fixed potential we took the bands and their slopes at 36 k-points in r²SCAN, on a mesh that is 3 times as fine near the Fermi level. Our own script then continued each level linearly across its cell of that mesh, found the chemical potential at 300 K, and averaged the number of open channels over the electrons' energies. The bulk's values are calculated likewise, along the same direction. The nominal diameter and cross-section are those of a cylinder that holds the conductor's atoms at the bulk's mean volume for an atom. The excess energy is at 0 K, over as much of the bulk crystal as its atoms make. 1 fΩ m² is 10⁻¹⁵ Ω m², and one quantum is 77.5 µS.", "structure_found_by": "Of the round cuts of about this diameter through the crystal, we took the one that breaks the fewest bonds for its girth and keeps near the formula, by a count of bonds and not by DFT. It keeps r²SCAN's bulk lattice along its axis, in the shortest repeat. PBEsol relaxed all its atoms, both as cut and from a shaken start with no symmetry. The shaken one ended no lower, to within 8 meV, so r²SCAN then relaxed the other. Longer repeats and other packings weren't searched, so it needn't be the lowest form, and a real wire might reconstruct or break up. r²SCAN's relaxation has 0.1 eV of smearing, and k-points that span 40 Å or more. With those it also tried a start with parallel moments and one with mixed signs. No moment of 0.1 μB stayed that lowers the cell by 3 meV. r²SCAN's final run at that structure had no spin and a conductance along [100] of 0.682 per fΩ m². Another start ended 3 meV lower, with a largest moment of 0.03 μB and a conductance along [100] of 0.653 per fΩ m². On k-points that span 150 Å, a new start gained 2.5 meV at best. We then relaxed it once more, from that other start, with those k-points and the final run's smearing, and with each stage taking the last one's density. It then lay 6 meV below the first of those two states. The results are all at this last structure, where the other methods have no spin, unless a start from r²SCAN's moments, scaled up, ended over 3 meV lower, and a gain of under 30 meV held on denser k-points. Another magnetic order may be lower still.", "tests": "Our sums gave free electrons' exact conductance within 1% in one, two and three dimensions, but they can miscount at a node or a small gap, usually upwards, unless the mesh there is very fine. Several metals' bulk conductances are within about 1% of those that a second code, our DFT code, gave by another method, and CoSi's and CuAl2's within 3%. A finer mesh moved most tested bulks' by at most about 1%. In six wires, of Cu, Ru, Mo, NiAl, CoSi and NbAs, a cutoff of 600 eV, 5 Å more vacuum or denser k-points in the self-consistent run moved r²SCAN's conductance by at most 1.3%, its excess energy by 0.2% and its work function by 0.09 eV (2%). Two other settings matter more. ", "lab_check": "The conductance hasn't been checked against measurements. The work functions missed our check, on 24 clean faces of ten elements, in films of 1.5 nm or more, against Derry, Kern and Worth's recommended values (as arXiv:1902.07811 quotes them). On average r²SCAN's were 0.28 eV (5.9%) off, PBEsol's 0.20 eV (4.2%) and RPBE's 0.41 eV (8.7%), mostly too low, where our mark was 5%. Their changes between faces were 38 to 43% off, against a mark of 35%, though about 89% had the right sign.", "doubts": ["Some of these results are doubtful; see the notes after them."], "results": {"r²SCAN": {"ballistic_conductance_along": {"[100]": {"in_quanta_of_2e2_over_h": 4.79, "per_area_of_the_cross_section_per_fOhm_m2": 0.641, "the_bulk's_per_fOhm_m2": 0.522, "over_the_bulk's": 1.23, "quanta_with_the_chemical_potential_shifted_by_eV": {"-0.2": 4.33, "-0.1": 5.28, "+0.1": 5.66, "+0.2": 5.8}, "percent_in_the_up_spin": 54, "conductivity_over_the_bulk's_if_all_states_had_one_lifetime": 0.699}}, "density_of_states_at_the_chemical_potential_per_eV_and_atom_of_the_conductor": 0.421, "the_bulk's_density_of_states": 0.272, "work_function_eV": 4.88, "excess_energy_eV_per_atom": 0.635, "excess_energy_per_nominal_surface_J_m2": 1.68, "moments_in_the_atoms'_spheres_muB": {"least": 0.0, "most": 0.03, "sum": 0.22}}, "PBEsol": {"lengths_scaled_by": 1.0016, "ballistic_conductance_along": {"[100]": {"in_quanta_of_2e2_over_h": 5.46, "per_area_of_the_cross_section_per_fOhm_m2": 0.728, "the_bulk's_per_fOhm_m2": 0.552, "over_the_bulk's": 1.32, "quanta_with_the_chemical_potential_shifted_by_eV": {"-0.2": 4.06, "-0.1": 5.02, "+0.1": 6.81, "+0.2": 6.62}, "conductivity_over_the_bulk's_if_all_states_had_one_lifetime": 0.679}}, "density_of_states_at_the_chemical_potential_per_eV_and_atom_of_the_conductor": 0.536, "the_bulk's_density_of_states": 0.29, "work_function_eV": 4.86, "excess_energy_eV_per_atom": 0.665, "excess_energy_per_nominal_surface_J_m2": 1.76}, "RPBE": {"lengths_scaled_by": 1.0172, "ballistic_conductance_along": {"[100]": {"in_quanta_of_2e2_over_h": 6.16, "per_area_of_the_cross_section_per_fOhm_m2": 0.795, "the_bulk's_per_fOhm_m2": 0.569, "over_the_bulk's": 1.4, "quanta_with_the_chemical_potential_shifted_by_eV": {"-0.2": 4.14, "-0.1": 5.28, "+0.1": 7.1, "+0.2": 6.43}, "conductivity_over_the_bulk's_if_all_states_had_one_lifetime": 0.697}}, "density_of_states_at_the_chemical_potential_per_eV_and_atom_of_the_conductor": 0.594, "the_bulk's_density_of_states": 0.3, "work_function_eV": 4.72, "excess_energy_eV_per_atom": 0.503, "excess_energy_per_nominal_surface_J_m2": 1.29}}, "agreement_on_the_conductance_per_area": {"[100]": {"range_across_methods_as_percent_of_their_mean": 21, "it_is": "above the bulk's in every method"}}, "inside_the_wire": {"about": "In r²SCAN. The shares of the conductance along [100] weigh each state by its projections on the atoms' spheres, which favour d orbitals.", "a_bond_joins_atoms_of_the_ideal_cut_within_A": 2.8, "percent_of_the_bulk's_bonds_lost": 27, "mean_change_in_a_bond's_length_percent": -1.4, "widest_distance_across_between_nuclei_A": 7.8, "percent_of_atoms_that_lost_a_bond": 75, "percent_of_the_conductance_on_those": 86}, "structure_in_r²SCAN": {"repeat_A": [[5.3831, 0.0, 0.0]], "currents'_directions": {"[100]": [1.0, 0.0, 0.0]}, "atoms_A": [["Ni", 0.0, 4.013, 7.509], ["Si", 1.344, 3.759, 9.29], ["Si", 4.039, 3.759, 9.29], ["Si", 1.347, 5.791, 7.251], ["Si", 4.036, 5.791, 7.251], ["Ni", 2.692, 5.537, 9.032], ["Si", 4.194, 1.994, 7.329], ["Si", 1.189, 1.994, 7.329], ["Si", 1.19, 3.829, 5.49], ["Si", 4.193, 3.829, 5.49], ["Ni", 2.692, 5.604, 5.408], ["Ni", 2.692, 1.92, 9.103], ["Ni", 0.0, 3.946, 11.133], ["Ni", 0.0, 7.63, 7.439], ["Si", 3.882, 5.721, 11.051], ["Si", 1.501, 5.722, 11.051], ["Si", 3.88, 7.556, 9.212], ["Si", 1.503, 7.556, 9.212], ["Ni", 2.692, 2.185, 5.69], ["Si", 1.346, 2.015, 11.033], ["Si", 4.037, 2.015, 11.033], ["Si", 4.037, 7.535, 5.508], ["Si", 1.346, 7.535, 5.508], ["Ni", 0.0, 7.365, 10.851]]}, "notes_on_the_results": {"doubts": ["It has moments in r²SCAN, unlike the bulk in these runs. r²SCAN tends to overestimate a metal's moments, so they may be too large or spurious.", "Only r²SCAN's values are of a state with spin, as the other methods' final runs have none, which is part of their spread.", "In r²SCAN two starts ended in different states of the spins, and this is the lowest that we found."]}, "run_times": ["r²SCAN relaxation of a bulk crystal, in VASP, 2 runs (3 atoms): 15 to 37 s each on 16 vCPUs (Intel Xeon).", "r²SCAN bands of a bulk crystal, in VASP (3 atoms): 272 s on 32 vCPUs (AMD EPYC).", "PBEsol relaxation of a bulk crystal, in VASP, 2 runs (3 atoms): 10 to 131 s each on 16 vCPUs (AMD EPYC, Intel Xeon).", "PBEsol bands of a bulk crystal, in VASP (3 atoms): 109 s on 32 vCPUs (AMD EPYC).", "RPBE relaxation of a bulk crystal, in VASP, 2 runs (3 atoms): 12 to 18 s each on 16 vCPUs (AMD EPYC).", "RPBE bands of a bulk crystal, in VASP (3 atoms): 127 s on 32 vCPUs (AMD EPYC).", "PBEsol relaxation of a wire, in VASP, 2 runs (24 atoms): 273 to 366 s each on 32 vCPUs (AMD EPYC, Intel Xeon).", "r²SCAN relaxation of a wire, in VASP (24 atoms): 257 s on 32 vCPUs (AMD EPYC).", "r²SCAN single point of a wire, in VASP, 8 runs (24 atoms): 136 to 1,921 s each on 32 vCPUs (AMD EPYC, Intel Xeon).", "r²SCAN bands of a wire, in VASP, 2 runs (24 atoms): 1,165 to 2,970 s each on 32 vCPUs (AMD EPYC).", "r²SCAN single point of a bulk crystal, in VASP (3 atoms): 172 s on 16 vCPUs (Intel Xeon).", "PBEsol bands of a wire, in VASP, 2 runs (24 atoms): 407 to 608 s each on 32 vCPUs (AMD EPYC).", "PBEsol single point of a bulk crystal, in VASP (3 atoms): 46 s on 16 vCPUs (AMD EPYC).", "RPBE bands of a wire, in VASP, 2 runs (24 atoms): 660 to 1,143 s each on 32 vCPUs (AMD EPYC, Intel Xeon).", "RPBE single point of a bulk crystal, in VASP (3 atoms): 22 s on 16 vCPUs (Intel Xeon).", "r²SCAN relaxation and then bands of a wire, in VASP (24 atoms): 5,756 s on 32 vCPUs (AMD EPYC).", "PBEsol single point of a wire, in VASP (24 atoms): 152 s on 32 vCPUs (AMD EPYC).", "RPBE single point of a wire, in VASP (24 atoms): 242 s on 32 vCPUs (AMD EPYC)."]}